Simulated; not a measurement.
{"material": "amorphous Fe₆₀Co₂₀B₂₀", "nominal_atomic_percent": {"B": 20, "Co": 20, "Fe": 60}, "how_its_cells_were_made": "The learned potential PET-OMat-S 1.0 cooled 4 melts of about 100 atoms (starting temperature 2600 to 2900 K) at 72 to 78 K/ps, with its pressure corrected to DFT's, to 45% of their starting temperature, and then to 300 K in a few ps. VASP, in r²SCAN at one k-point, with collinear spin from a ferromagnetic start, then relaxed each glass's atoms and volume at 0 K. So fast a quench leaves more disorder than a real glass has, and the composition may really crystallise or unmix.", "cell": "Number 1 of 4. One cell's values scatter about the glass's.", "atoms_in_the_cell": {"B": 20, "Co": 20, "Fe": 60}, "structure": {"method": "A learned potential's quench, relaxed in r²SCAN by VASP.", "cubic_cell_side_angstrom": 10.14, "positions_angstrom": {"B": [[4.79, 0.28, 0.04], [9.51, 3.11, 1.43], [4.39, 2.46, 5.26], [5.55, 3.08, 6.53], [6.91, 4.47, 2.43], [7.63, 0.36, 5.54], [1.9, 6.38, 7.86], [9.21, 1.14, 6.33], [4.84, 5.38, 9.77], [4.69, 7.95, 7.57], [8.31, 4.89, 7.98], [7.56, 2.18, 9.2], [2.23, 0.73, 7.86], [7.59, 0.49, 1.66], [3.61, 6.84, 2.57], [0.96, 8.51, 0.76], [0.79, 5.63, 1.93], [2.62, 3.34, 0.44], [9.74, 8.09, 9.88], [0.9, 4.57, 4.87]], "Co": [[2.53, 3.09, 4.8], [6.93, 0.38, 10.0], [5.05, 7.06, 1.06], [6.33, 9.02, 4.44], [9.3, 9.72, 0.73], [4.33, 8.81, 5.73], [7.71, 0.84, 7.65], [5.38, 1.51, 1.55], [3.24, 0.54, 1.74], [3.37, 1.71, 9.65], [8.33, 6.78, 7.24], [8.79, 3.9, 9.72], [0.82, 3.73, 2.89], [8.27, 9.09, 2.96], [4.55, 4.55, 5.2], [10.05, 2.82, 4.96], [1.12, 1.79, 6.5], [5.84, 6.73, 6.22], [6.84, 4.67, 6.65], [7.11, 1.08, 3.56]], "Fe": [[8.77, 6.3, 9.6], [6.3, 6.58, 8.62], [1.3, 2.62, 8.76], [1.7, 1.23, 3.81], [3.7, 6.88, 9.04], [8.16, 8.81, 8.71], [3.38, 3.02, 2.5], [2.47, 8.51, 7.7], [2.74, 4.67, 8.98], [9.8, 5.87, 3.78], [10.1, 8.24, 4.11], [5.53, 8.68, 9.42], [4.99, 6.97, 4.09], [9.37, 1.36, 2.4], [0.24, 5.14, 8.21], [2.36, 7.84, 4.68], [0.01, 0.28, 8.06], [5.74, 3.03, 3.54], [6.58, 4.01, 8.93], [2.84, 5.34, 1.26], [8.83, 5.08, 1.75], [1.91, 4.4, 6.67], [4.94, 5.14, 2.59], [7.49, 7.95, 0.64], [9.37, 1.63, 9.96], [0.77, 4.29, 0.4], [3.77, 8.86, 3.1], [9.17, 2.86, 7.57], [7.34, 2.74, 1.2], [0.21, 7.79, 7.95], [5.58, 1.88, 8.57], [5.66, 1.04, 6.06], [1.1, 9.69, 2.33], [8.41, 3.36, 3.43], [1.61, 0.01, 9.78], [6.5, 8.92, 6.93], [1.32, 6.77, 9.89], [0.74, 6.55, 5.94], [6.94, 5.08, 4.39], [9.11, 4.78, 5.91], [3.45, 6.47, 6.4], [1.07, 9.54, 5.98], [2.6, 5.43, 3.93], [7.96, 7.15, 4.98], [9.59, 7.4, 1.76], [4.56, 0.85, 3.81], [7.56, 2.54, 5.63], [4.77, 3.52, 0.51], [1.7, 7.35, 2.36], [4.68, 4.73, 7.69], [6.68, 5.36, 0.65], [8.92, 8.99, 6.26], [9.51, 0.51, 4.47], [3.55, 2.55, 7.26], [3.21, 8.58, 0.56], [4.21, 10.11, 8.06], [3.14, 0.64, 5.82], [5.83, 9.3, 1.94], [7.13, 6.8, 2.68], [1.3, 1.96, 1.26]]}}, "density": {"method": "The volume that VASP's r²SCAN gave after the learned potential's quench.", "known_error": "Against 31 measured amorphous metals it was 3% high on average, and its root-mean-square error in a change was 9%.", "g_per_cm3": 7.56}}